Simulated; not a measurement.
{"formula": "HfRhPdCu", "space_group": "F-43m", "property": "optical response and colour of a metal", "method": {"name": "r²SCAN", "program": "dft", "known_error": "In our tests on 21 metals, its reflectance near 633 nm missed the measured one by 4 percentage points in the median, but by 19 to 28 in copper, TiN and AuAl₂, and in an earlier test by 38 in VN."}, "notes": ["The spectrum is that of independent particles, without local fields or spin–orbit coupling. The free electrons' damping isn't calculated, but taken as 0.1 eV. The transitions between bands are smeared by 0.1 eV, and their lifetimes, which would smooth peaks and dips, are left out.", "A reflectance is a flat surface's at normal incidence, and the colour is that of its mirror reflection in daylight. They and ε are means over polarisations. The film is free-standing and has that mean ε, and the sunlight is AM1.5G. The sphere is far smaller than the wavelength, and a value for a range is a mean over photon energy. The dip is the lowest clear local minimum from 390 to 750 nm, and its place is only rough.", "r²SCAN puts the filled d bands of Cu too high, so any transitions from them begin too low, in a true metal by some tenths of an eV.", "The lowest plasmon is taken as the first energy at which ε₁ rises through zero with an ε₂ under 2, or under 5 if that zero is sharp. The strongest peak of energy loss can lie far higher. Over 8 eV ε₁ often grazes zero, so the plasmon can be many eV wide, and another zero could have counted. Its energy hasn't been tested against measurement."], "caution": "The crystal's structure or ground state is in some doubt; see the notes after the results.", "structure": {"cell": {"a": 6.229}, "sites": [["Hf", "4a", 0, 0, 0], ["Rh", "4c", 0.25, 0.25, 0.25], ["Pd", "4d", 0.75, 0.75, 0.75], ["Cu", "4b", 0.5, 0.5, 0.5]], "relaxed_in": "r²SCAN", "starting_structure": "a calculated one from the Alexandria database"}, "values": {"unscreened_plasma_energy_of_free_electrons_eV": 4.28, "lowest_plasmon_eV": 12.85, "interband_onset_eV": null, "reflectance_percent": {"450 nm": 48, "550 nm": 48, "633 nm": 53, "650 nm": 55}, "permittivity_at_633_nm": {"ε1": -1.7, "ε2": 17}, "dip_in_reflectance": {"wavelength_nm": 490, "reflectance_percent": 47}, "interband_ε2": {"0.5 eV": 55, "0.75 eV": 34, "1 eV": 32, "1.25 eV": 29, "1.5 eV": 22, "2 eV": 16, "3 eV": 18, "5 eV": 10}, "plasmonic_quality_−ε1/ε2_at_633_nm": 0.1, "colour_CIELAB": {"L*": 75, "a*": 3, "b*": 0, "C*": 3}, "sunlight_absorbed_by_an_opaque_piece_percent": 43, "daylight_through_a_10_nm_film_percent": 28, "absorption_of_a_small_sphere_in_water_um2_per_um3": {"400 to 700 nm": 14, "700 to 1350 nm": 5.4}, "mean_interband_ε2_from_800_to_2500_nm": 32}, "ground_state": {"method": "r²SCAN", "program": "dft", "energy_above_hull_meV_per_atom": 91, "magnetic_order": "none"}, "notes_on_the_results": {"notes": ["The mean ε₁ first rises through zero at 2.04 eV, but with an ε₂ of 16 that is too damped to count as a plasmon. The lowest zero that is sharp, or has little loss, is the plasmon at 12.85 eV.", "Up to 8 eV, the mean ε₂ of the transitions between bands has a local peak of 14 at 4.7 eV. It is already over 1 at 0.3 eV, the lowest energy that is looked at, so no onset is given. A clear window, in which it stays under 1 just above the plasmon, is looked for only where the plasmon lies under 5 eV.", "Between 0.5 and 5 eV, a small sphere of it in water absorbs with its most prominent peak at 4.23 eV, where its cross-section for each volume is 39 μm² per μm³ and ε is 0.69 + 9.9i. By 5 eV that cross-section has risen further, to 51. The sphere's plasmon needs ε₁ near −3.5 and a small ε₂.", "The remaining notes are on the crystal's structure and ground state.", "The crystal lies 91 meV per atom above another structure of this formula, one from Alexandria in space group Pmmm."]}, "run_times": {"this_property": ["r²SCAN single point with independent-particle optics (4 atoms, 1,024 k-points, 76 bands, k·p interpolation between the k-points): 24 s on 4 vCPUs (Intel Xeon)."]}}